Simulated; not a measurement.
{"formula": "Bi2O2Se", "space_group": "I4/mmm", "property": "relaxed structure and ground state", "method": {"name": "PBEsol", "program": "dft", "in_general": "The crystal is relaxed with density functional theory in a plane-wave PAW code, using PBEsol, a GGA functional, with spin. DFT starts from a learned potential's guess (PET-MAD or PET-OMat) where that lies near the starting structure, and from the starting structure too where the guess goes far. A few collinear magnetic orders are tried wherever a moment survives, and the relaxation keeps the starting symmetry unless such an order lowers it. All this is at 0 K, for perfectly ordered crystals, without zero-point energy, spin–orbit coupling, a Hubbard U or long-range dispersion forces.", "caveats": ["Spin–orbit coupling, which is left out, may narrow or close this gap. In our tests on 266 insulators with bismuth, pooled over methods from PBE and r²SCAN to hybrids and G₀W₀, it took 0.45 eV off the gap in the median, and up to 1.7."]}, "values": {"volume_Å3_per_atom": 18.23, "density_g_per_cm3": 9.64, "formation_energy_eV_per_atom": -1.028, "band_gap_eV": 0.44, "least_direct_gap_eV": 1.44, "magnetic_order": "none"}, "structure": {"cell": {"a": 3.873, "c": 12.15}, "sites": [["Bi", "4e", 0, 0, 0.3541], ["O", "4d", 0, 0.5, 0.25], ["Se", "2a", 0, 0, 0]], "relaxed_in": "PBEsol", "starting_structure": "a calculated one from the Materials Project", "before_relaxation": {"space_group": "I4/mmm", "cell": {"a": 3.891, "c": 12.249}, "sites": [["Bi", "4e", 0, 0, 0.3527], ["O", "4d", 0, 0.5, 0.25], ["Se", "2a", 0, 0, 0]]}}, "notes_on_the_results": {"notes": ["Relaxed Bi₂O₂Se: space group I4/mmm, 5 atoms in the primitive cell, 18.23 Å³ per atom, 9.64 g/cm³", "Neighbours: Bi has 4 O at 2.31 Å and 4 Se at 3.26 Å. O has 4 Bi at 2.31 Å. Se has 8 Bi at 3.26 Å. The shortest Bi–Bi distance is 3.54 Å.", "Formation energy: −1.028 eV per atom, from rhombohedral Bi (space group R-3m), O₂ molecules and trigonal Se (space group P3_121).", "Magnetism: no moments survive from a start with parallel spins.", "Band gap (PBEsol): 0.44 eV, indirect, from a point near k = (0.52, 0, 0.12) to Γ. The least direct gap is 1.44 eV, at Γ. Spin–orbit coupling, which is left out, may narrow or close this gap. In our tests on 266 insulators with bismuth, pooled over methods from PBE and r²SCAN to hybrids and G₀W₀, it took 0.45 eV off the gap in the median, and up to 1.7. Here k is in the reciprocal axes of the conventional cell."]}, "run_times": {"this_calculation": ["PBEsol single point (5 atoms, 100 k-points, spin-polarised): 2 s on 4 vCPUs (AMD EPYC).", "PBEsol relaxation, 2 runs (5 atoms): 6 s (400 k-points, 4 steps) and 7 s (243 k-points, 7 steps) on 4 vCPUs (AMD EPYC).", "PBEsol single point with band energies, 3 runs (5 atoms, 243 k-points): from 1 s (bands at 10 k-points) to 5 s (bands at 19 k-points) on 4 vCPUs, summing to 9 s.", "Together these used 96 vCPU-seconds."]}}